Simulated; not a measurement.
{"formula": "Sr6Si2NF", "space_group": "Fm-3m", "property": "band gap", "method": {"name": "HSE06, without phonons or spin–orbit coupling, but for the values that name the coupling", "program": "dft"}, "notes": ["The change that spin–orbit coupling makes to the gap is from HSE06 made self-consistent with it."], "structure": {"cell": {"a": 10.157}, "sites": [["Sr", "24e", 0.2434, 0, 0], ["Si", "8c", 0.25, 0.25, 0.25], ["N", "4a", 0, 0, 0], ["F", "4b", 0.5, 0.5, 0.5]], "relaxed_in": "r²SCAN+rVV10", "starting_structure": "a calculated one from the Alexandria database"}, "values": {"band_gap_eV": 0.38, "gap_type": "direct", "valence_top_at": "Γ", "conduction_bottom_at": "Γ", "least_direct_gap_eV": 0.38, "band_gap_with_spin_orbit_eV": 0.37, "least_direct_gap_with_spin_orbit_eV": 0.37}, "ground_state": {"method": "r²SCAN+rVV10", "program": "dft", "energy_above_hull_meV_per_atom": 20, "band_gap_eV": 0.18, "magnetic_order": "none"}, "notes_on_the_results": {"on_the_method": {"known_error": "In our tests on 27 semiconductors to which it gave under 1 eV, HSE06 missed the measured gap by 0.2 eV on average."}}, "run_times": {"this_property": ["HSE06 single point (10 atoms, 4×4×4 k-mesh): 15 s on 16 vCPUs (AMD EPYC).", "HSE06 single point with band energies, 3 runs (10 atoms, 4×4×4 k-mesh, bands at 2 k-points): 24 to 26 s each on 16 vCPUs (AMD EPYC), summing to 75 s.", "r²SCAN+SOC single point with band energies (10 atoms, 4×4×4 k-mesh, with a search for the band edges over many further k-points): 8 s on 16 vCPUs (AMD EPYC).", "HSE06+SOC single point (10 atoms, 4×4×4 k-mesh): 82 s on 16 vCPUs (AMD EPYC).", "HSE06+SOC single point with band energies, 3 runs (10 atoms, 4×4×4 k-mesh, bands at 2 k-points): 2.2 to 2.8 min each on 16 vCPUs (AMD EPYC), summing to 7.5 min.", "r²SCAN single point, 2 runs (10 atoms): 8 s (4×4×4 k-mesh) and 8 s (6×6×6 k-mesh) on 4 vCPUs (AMD EPYC).", "r²SCAN single point with band energies, 4 runs (10 atoms, 5×5×5 k-mesh): from 7 s (bands at 2 k-points) to 12 s (bands at 32 k-points) on 4 vCPUs (AMD EPYC), summing to 38 s.", "Together these used 2.9 vCPU-hours."]}}